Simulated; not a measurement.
{"formula": "YScBiTe", "space_group": "R3m", "property": "orbital make-up of the electronic states", "method": {"name": "r²SCAN+rVV10, with Löwdin's projections of the states", "program": "our DFT code", "known_error": "In our tests on 61 crystals, our DFT code and VASP agreed within 0.05 eV on a centre and 1 point on a share nine times in ten, but another choice of orbitals often changes a share by 10 to 60% of itself, and typically moves a centre by 0.1 eV, or by 0.3 for an early metal's d and 0.7 for a metal's p."}, "notes": ["Our DFT code projects the states on free atoms' orbitals, made orthogonal by Löwdin's method, and our own script averages over energy, so counts and shares are approximate.", "A shell's centre is the mean energy of the middle 80% of its filled states, over all its element's atoms, and its marks are the means around their 10% and 90% points. Its count includes its share of the bonds, so a formally empty shell has one too.", "Energies are from the Fermi level, and states are counted down to −17 eV. A shell may have gaps between its marks, so its centre is a mean and needn't be a level. Weight in a distant band can pull a mark far out, and the centre too.", "Densities of states are of both spins, and are converged to about 5%, except beside narrow peaks and in dips. Those at the Fermi level are averaged over about 0.1 eV, so beside a steep edge they take in its tail.", "The rest of the states lies in shells that aren't named, such as most elements' outer s, or in no orbital, as between the atoms. Most metals' empty p shells aren't projected on, so their neighbours' counts and shares take in part of that weight.", "The d shells of Y and Sc are wide enough to take in part of the neighbours' states, so their weight in the filled states and at the Fermi level can be too high.", "These states are calculated without spin–orbit coupling, which would split Bi 6p and Te 5p.", "The remaining notes are on the crystal's structure and ground state.", "r²SCAN+rVV10 can give a metal moments that are too large, or that the real one lacks, and can choose the wrong order."], "caution": "The crystal's structure or ground state is in some doubt; see the notes after the results.", "values": {"filled_shells": {"Y 4d": {"electrons_per_atom": 2.1, "centre_eV": -2.49, "lower_mark_eV": null, "upper_mark_eV": -0.2}, "Sc 3d": {"electrons_per_atom": 1.8, "centre_eV": -2.57, "lower_mark_eV": null, "upper_mark_eV": -0.5}, "Bi 6s": {"electrons_per_atom": 1.6, "centre_eV": -11.27, "lower_mark_eV": -11.7, "upper_mark_eV": -10.5}, "Bi 6p": {"electrons_per_atom": 3.9, "centre_eV": -2.71, "lower_mark_eV": -4.5, "upper_mark_eV": -1.5}, "Te 5s": {"electrons_per_atom": 1.7, "centre_eV": -12.27, "lower_mark_eV": -12.7, "upper_mark_eV": -11.5}, "Te 5p": {"electrons_per_atom": 4.6, "centre_eV": -3.94, "lower_mark_eV": -5.2, "upper_mark_eV": -2.5}}, "states_at_the_fermi_level_per_eV_per_atom": 0.37, "mean_states_per_eV_per_atom_in_ranges_from_the_fermi_level": {"−1.5 to 0 eV": 0.28, "−0.3 to 0 eV": 0.42, "0 to 0.3 eV": 0.4, "0 to 1.5 eV": 0.87}, "shares_at_the_fermi_level_percent": {"Y 4d": 50, "Sc 3d": 34, "Bi 6p": 3, "Te 5p": 2, "the rest": 10}, "states_at_the_fermi_level_per_eV_per_atom_of_its_element": {"Y 4d": 0.73, "Sc 3d": 0.5, "Bi 6s": 0.003, "Bi 6p": 0.045, "Te 5s": 0.002, "Te 5p": 0.034}}, "structure": {"cell": {"a": 4.195, "c": 22.27}, "sites": [["Y", "3a", 0, 0, 0], ["Sc", "3a", 0, 0, 0.1723], ["Bi", "3a", 0, 0, 0.5785], ["Te", "3a", 0, 0, 0.7581]], "relaxed_in": "r²SCAN+rVV10", "starting_structure": "a calculated one from the Alexandria database"}, "ground_state": {"method": "r²SCAN+rVV10", "program": "our DFT code", "energy_above_hull_meV_per_atom": 80, "magnetic_order": "ferromagnetic", "kind_of_order_is_decided_in_this_method": false}, "notes_on_the_results": {"notes": ["Part of Y 4d lies far down, among the s bands, which pull its lower mark down to −8.2 eV, so that isn't given as a value.", "Part of Sc 3d lies far down, among the s bands, which pull its lower mark down to −6.8 eV, so that isn't given as a value.", "Within 1.5 eV of the Fermi level the density of states, per eV and atom and averaged over about 0.1 eV, is highest (1.92) at the upper end of that range. Within 1.5 eV of the Fermi level it is lowest (0.088) at −0.85 eV.", "The remaining notes are on the crystal's structure and ground state.", "The magnetic order is undecided, since the lowest states are too close to rank with confidence."]}, "run_times": {"this_property": ["Our DFT code, r²SCAN+rVV10 single point with density of states, 2 runs (4 atoms, 10×10×10 k-mesh, 18×18×18 k-mesh for the density of states, spin-polarised): 72 s to 2.0 min each on 16 vCPUs (Intel Xeon)."]}}